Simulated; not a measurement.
{"formula": "C13H12N2O4S2", "space_group": "P-1", "property": "orbital make-up of the electronic states", "method": {"name": "r²SCAN+rVV10, with Löwdin's projections of the states", "program": "our DFT code", "known_error": "In our tests on 61 crystals, our DFT code and VASP agreed within 0.05 eV on a centre and 1 point on a share nine times in ten, but another choice of orbitals often changes a share by 10 to 60% of itself, and typically moves a centre by 0.1 eV, or by 0.3 for an early metal's d and 0.7 for a metal's p."}, "notes": ["Our DFT code projects the states on free atoms' orbitals, made orthogonal by Löwdin's method, and our own script averages over energy, so counts and shares are approximate.", "A shell's centre is the mean energy of the middle 80% of its filled states, over all its element's atoms, and its marks are the means around their 10% and 90% points. Its count includes its share of the bonds, so a formally empty shell has one too.", "Energies are from the valence-band top, and states are counted down to −12 eV. A shell may have gaps between its marks, so its centre is a mean and needn't be a level. Weight in a distant band can pull a mark far out, and the centre too.", "The shares of the highest filled and the lowest empty state are means over any states that are degenerate with them. Those within 0.3 eV can differ, since a flatter band nearby can outweigh that state.", "The rest of the states lies in shells that aren't named, such as most elements' outer s, or in no orbital, as between the atoms."], "caution": "Some of these results are doubtful; see the notes after them.", "structure": {"cell": {"a": 7.822, "b": 9.981, "c": 10.546, "alpha": 75.89, "beta": 65.3, "gamma": 70.72}, "sites": [["C", "2i", -0.012, 0.0599, 0.226], ["C", "2i", 0.0313, 0.3195, 0.4483], ["C", "2i", 0.008, 0.8307, 0.1831], ["C", "2i", 0.0907, 0.0564, 0.7362], ["C", "2i", 0.1617, 0.0634, 0.1104], ["C", "2i", 0.1617, 0.6215, 0.0566], ["C", "2i", 0.182, 0.8336, 0.0648], ["C", "2i", 0.2594, 0.9513, 0.0295], ["C", "2i", 0.3672, 0.574, 0.7356], ["C", "2i", 0.3915, 0.9488, 0.3668], ["C", "2i", 0.4314, 0.4729, 0.8492], ["C", "2i", 0.4881, 0.3555, 0.3778], ["C", "2i", 0.4595, 0.7254, 0.4977], ["H", "2i", 0.0395, 0.5672, 0.5678], ["H", "2i", 0.087, 0.8497, 0.7143], ["H", "2i", 0.068, 0.2701, 0.3557], ["H", "2i", 0.0615, 0.7329, 0.4576], ["H", "2i", 0.2246, 0.0591, 0.6464], ["H", "2i", 0.2191, 0.156, 0.0837], ["H", "2i", 0.2437, 0.9495, 0.3842], ["H", "2i", 0.4018, 0.0556, 0.3637], ["H", "2i", 0.3939, 0.9524, 0.9396], ["H", "2i", 0.4921, 0.9033, 0.27], ["H", "2i", 0.5027, 0.3672, 0.8134], ["H", "2i", 0.4645, 0.4919, 0.1321], ["O", "2i", 0.2055, 0.3009, 0.4735], ["O", "2i", 0.2054, 0.5998, 0.7331], ["O", "2i", 0.4447, 0.8648, 0.4838], ["O", "2i", 0.432, 0.6694, 0.4212], ["N", "2i", 0.2642, 0.7144, 0.9953], ["N", "2i", 0.3266, 0.3708, 0.3644], ["S", "2i", 0.0509, 0.3282, 0.7968], ["S", "2i", 0.2285, 0.4515, 1.0095]], "relaxed_in": "r²SCAN+rVV10", "starting_structure": "a measured one from the Crystallography Open Database"}, "values": {"filled_shells": {"C 2p": {"electrons_per_atom": 2.6, "centre_eV": -5.58, "lower_mark_eV": -9.6, "upper_mark_eV": -1.7}, "H 1s": {"electrons_per_atom": 0.7, "centre_eV": -6.0, "lower_mark_eV": -10.1, "upper_mark_eV": -3.4}, "O 2p": {"electrons_per_atom": 4.3, "centre_eV": -4.88, "lower_mark_eV": -8.5, "upper_mark_eV": -1.6}, "N 2p": {"electrons_per_atom": 3.3, "centre_eV": -4.41, "lower_mark_eV": -9.2, "upper_mark_eV": -1.4}, "S 3p": {"electrons_per_atom": 3.8, "centre_eV": -3.43, "lower_mark_eV": -7.5, "upper_mark_eV": -0.5}}, "shares_within_0.3_eV_of_the_valence_band_top_percent": {"S 3p": 47, "C 2p": 39, "N 2p": 11, "H 1s": 1, "O 2p": 1, "the rest": 2}, "shares_within_0.3_eV_of_the_conduction_band_bottom_percent": {"C 2p": 35, "N 2p": 32, "O 2p": 27, "H 1s": 3, "S 3p": 1, "the rest": 3}, "shares_of_the_highest_filled_state_percent": {"S 3p": 54, "C 2p": 31, "N 2p": 12, "H 1s": 1, "O 2p": 1, "the rest": 2}, "shares_of_the_lowest_empty_state_percent": {"C 2p": 35, "N 2p": 32, "O 2p": 26, "H 1s": 3, "S 3p": 1, "the rest": 3}}, "ground_state": {"method": "r²SCAN+rVV10", "program": "our DFT code", "energy_above_hull_meV_per_atom": 317, "magnetic_order": "none"}, "notes_on_the_results": {"notes": ["What a shell has below the lowest energy that is counted, as in the 2s bands of N, O and F, is left out, so its count can be short. That limit may run through a band here, so the marks and centres of H 1s may depend on it.", "The remaining notes are on the crystal's structure and ground state.", "Its volume ends 8% smaller than in the measured structure from which it began. The calculation leaves out thermal and zero-point expansion.", "In our tests on crystals of molecules, so narrow a gap in r²SCAN+rVV10 was typically 25 to 40% narrower than HSE06's, which may itself be too narrow."]}, "run_times": {"this_property": ["Our DFT code, r²SCAN+rVV10 single point with density of states (66 atoms, 36 k-points, 288-point k-mesh for the density of states): 2.5 min on 16 vCPUs (AMD EPYC)."]}}